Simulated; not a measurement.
{"material": "amorphous SiO₂/largely crystalline HfO₂ with an oxide layer of 50% C and 50% Ca", "family": "dipole layers between amorphous silica and largely crystalline hafnia", "design": {"dopant": "C", "codopant": "Ca", "share": 50}, "added_cations_1e14_per_cm2": {"C": 3.63, "Ca": 3.63}, "method": "Learned potentials made this structure. NEP89 quenched the two films, and PET-MAD relaxed them, and then, with every mass set to 25 u, melted the middle of the stack at 5000 K, held it at 3200 K for 4.5 ps, cooled it to 1400 K in 9 ps and then to 100 K, and relaxed it. r²SCAN at 500 eV (PAW, Γ point, dipole correction) then relaxed it for up to 12 steps, towards 0.12 eV/Å. Atoms tagged 0 stayed where the potentials put them, and those tagged 2 moved as one body. The undoped stacks' and crystalline oxides' values were calculated beforehand in the DFT code, with the same PAW files. A threshold shift is the vacuum step of a blank, which is the same stack with a layer of HfO₂, less this stack's. In trials with C alone, no chain of bonds joined the silica to the hafnia in 12 of 16 cells. The shift of such a cell is that of two separate faces with the oxide between them, and not of a bonded gate stack. About half of the carbon was free CO₂.", "check_against_measurements": "This method missed its check: for six elements, differences between mean shifts were 0.32 V off, where 0.25 was allowed and predicting no change gives 0.44. That supports a large change's direction, and not its size. The other quantities are unchecked. No measured shift was compared for C. No measured shift was compared for Ca.", "limits": "There is no silicon channel, gate metal or fixed charge, and the layer was put at the interface by hand. The potentials have no explicit long-range electrostatics. PET-MAD's energies favour large dipoles more than r²SCAN's do, so it probably exaggerates differences between layers. The slab's free faces can set its gap. The melt's height is fixed by an assumed volume for each oxide, which the added thickness mostly repeats.", "note": "This is one small glass. Its step scatters from glass to glass by 0.6 to 1.2 V, depending on the layer, so only the mean of many is a prediction. A state's shares are as the DFT code divides it among the atoms, and another division would give other shares.", "zero_of_the_shifts": "The blank only adds HfO₂ to HfO₂, which should shift nothing, yet its vacuum step lies 0.26 ± 0.05 V from that of the stack with no layer, for an unknown cause. So the zero of these shifts is unsure by about that much, and those from the blank were mostly more negative than the measured ones.", "threshold_shift_of_all_cells_V": {"mean": -0.777, "standard_error": 0.092, "cells": 124, "mean_from_the_stack_with_no_layer": -0.517}, "r2SCAN": {"vacuum_step_hafnia_less_silica_eV": -0.287, "slab_gap_eV": 4.365, "highest_filled_state_shares": {"O": 0.94, "Si": 0.0, "Hf": 0.06, "C": 0.0, "Ca": 0.0}, "lowest_empty_state_shares": {"O": 0.69, "Si": 0.24, "Hf": 0.01, "C": 0.03, "Ca": 0.04}, "threshold_shift_V": -1.64, "largest_force_left_eV_per_angstrom": 0.087, "dopants": {"C": {"effective_coordination_number": 2.49, "oxygen_bond_angstrom": 1.223, "share_of_its_oxygens_on_Si": 0.0, "share_of_its_oxygens_on_Hf": 0.4}, "Ca": {"effective_coordination_number": 4.39, "oxygen_bond_angstrom": 2.309, "share_of_its_oxygens_on_Si": 0.25, "share_of_its_oxygens_on_Hf": 0.56}}, "Si_O_Si_bridges": 46, "oxygens_on_one_Si": 4, "O_O_bonds": 0}, "structure_from_the_learned_potentials": {"cell_angstrom": [10.5, 10.5, 30.0], "elements": "O O O O Si O O Si Si Si O O Si O O O O Si Si O O O O O Si Si O Si O O O O O Si Si Si O Si Si Si Si O O O O O O Si O O O O O O O O O O Si Si Si O O Si O O Si O O O Si O O O O O Hf O O Hf O O O O Hf O O O O O O O Hf O Hf O Hf O O Hf O O Hf Hf Hf Hf O Hf Hf O O Hf O O Hf O O O O O O Hf Hf O Hf O O O O O Hf Hf Hf O O Hf O Hf O O Hf O O O O C O O C O O C O O Ca O C O O Ca Ca O O Ca", "tags": "10110100000110001001000101100101011111111000110110010101111011101001000121111222212212211111221112221112111221121212212121112112121222221221122211111111111111111111", "positions_angstrom": [[1.814, 6.616, 10.667], [8.428, 9.501, 7.646], [1.219, 2.358, 9.862], [1.433, 6.758, 15.312], [6.46, 1.243, 6.17], [8.355, 7.289, 12.072], [7.334, 5.438, 5.887], [0.918, 10.482, 6.684], [5.293, 10.36, 8.414], [8.407, 6.592, 6.345], [3.147, 2.494, 6.253], [8.488, 4.783, 12.732], [7.012, 8.051, 11.482], [2.041, 4.934, 6.223], [6.105, 4.55, 8.136], [6.341, 0.931, 7.762], [5.306, 0.118, 9.983], [0.314, 2.493, 8.496], [7.405, 8.448, 8.342], [1.923, 9.503, 10.232], [0.814, 1.424, 7.406], [8.409, 8.034, 5.514], [5.873, 8.886, 7.953], [4.526, 5.181, 10.351], [0.693, 5.272, 7.091], [5.256, 10.273, 12.747], [5.535, 1.314, 12.188], [3.574, 0.929, 6.298], [9.287, 2.164, 8.89], [5.354, 2.76, 9.916], [3.861, 0.274, 7.774], [5.071, 0.061, 14.299], [2.281, 0.068, 5.786], [0.517, 9.375, 9.437], [1.818, 6.87, 12.249], [9.368, 5.981, 12.056], [7.054, 5.879, 14.723], [0.495, 6.523, 9.753], [9.102, 1.294, 10.242], [7.016, 4.753, 13.64], [2.318, 9.763, 11.784], [7.872, 6.982, 7.837], [10.147, 10.115, 5.735], [5.003, 0.852, 5.5], [6.58, 9.36, 12.376], [10.29, 7.967, 9.7], [0.218, 3.897, 7.755], [5.95, 1.465, 10.637], [3.899, 9.705, 12.078], [9.927, 5.966, 6.32], [1.153, 6.205, 8.318], [5.649, 7.172, 11.523], [7.592, 0.254, 5.509], [1.749, 8.459, 12.626], [3.555, 4.084, 8.263], [7.551, 1.295, 10.598], [3.294, 6.178, 12.634], [5.677, 4.855, 12.672], [1.021, 2.132, 11.5], [6.264, 4.364, 6.505], [4.753, 5.849, 11.809], [9.898, 10.417, 9.971], [9.859, 5.612, 10.517], [4.898, 4.13, 9.177], [6.114, 7.891, 20.33], [6.743, 2.852, 6.055], [3.355, 4.049, 6.638], [9.843, 1.905, 11.586], [0.94, 9.397, 7.888], [4.732, 4.597, 5.949], [8.635, 9.6, 6.037], [7.408, 8.48, 9.966], [4.63, 9.571, 22.685], [3.435, 7.867, 20.88], [8.538, 7.747, 20.891], [6.004, 10.324, 19.356], [9.599, 4.358, 18.933], [7.399, 0.825, 24.445], [2.101, 9.569, 22.479], [0.859, 2.571, 24.067], [7.399, 7.827, 24.456], [5.767, 5.921, 18.786], [7.398, 4.32, 24.451], [4.956, 4.325, 24.493], [4.421, 0.88, 18.73], [4.955, 7.819, 24.496], [4.634, 2.573, 22.68], [5.497, 2.473, 19.4], [5.977, 4.458, 20.694], [8.532, 4.364, 20.808], [3.102, 4.261, 20.766], [3.091, 2.575, 18.679], [6.104, 2.572, 24.074], [9.877, 9.571, 22.688], [4.511, 4.348, 19.178], [7.564, 0.943, 15.344], [7.153, 2.767, 20.43], [4.957, 0.824, 24.496], [7.35, 6.08, 22.496], [6.102, 9.571, 24.077], [0.368, 6.234, 12.819], [0.958, 7.972, 20.052], [9.653, 1.066, 19.077], [0.854, 6.072, 24.07], [2.007, 2.426, 20.322], [2.15, 9.466, 20.34], [0.936, 0.491, 19.815], [3.516, 7.822, 22.964], [6.098, 6.072, 24.077], [0.727, 5.271, 19.323], [0.12, 2.788, 19.868], [8.763, 7.823, 22.978], [8.577, 8.667, 15.337], [7.348, 9.573, 22.492], [7.222, 6.133, 20.304], [4.633, 6.074, 22.677], [10.211, 4.325, 24.498], [8.284, 2.618, 18.774], [2.152, 7.825, 24.443], [3.33, 0.851, 20.804], [9.879, 6.075, 22.684], [1.991, 6.309, 20.326], [7.518, 9.432, 20.349], [3.223, 7.963, 16.155], [3.519, 4.323, 22.962], [4.985, 4.051, 17.019], [2.989, 4.697, 16.251], [2.106, 2.574, 22.479], [5.199, 1.025, 16.917], [2.152, 4.319, 24.436], [4.717, 7.8, 18.889], [3.521, 0.822, 22.962], [8.767, 4.324, 22.976], [10.212, 0.823, 24.496], [9.881, 2.575, 22.684], [0.857, 9.569, 24.069], [8.648, 9.866, 18.7], [8.769, 0.823, 22.974], [2.152, 0.82, 24.433], [4.143, 3.185, 15.127], [5.785, 1.715, 15.15], [2.103, 6.078, 22.483], [10.21, 7.82, 24.5], [7.354, 2.578, 22.49], [5.857, 8.157, 17.355], [8.989, 9.359, 14.505], [8.389, 0.892, 20.831], [0.158, 2.592, 15.191], [10.372, 2.624, 16.449], [3.355, 6.19, 18.865], [1.673, 0.722, 12.085], [4.023, 3.995, 16.15], [10.293, 1.529, 17.111], [10.173, 3.766, 16.992], [6.853, 6.217, 16.838], [9.443, 10.014, 13.66], [2.334, 7.35, 15.753], [3.416, 9.519, 18.74], [8.331, 5.859, 18.604], [1.814, 4.105, 14.379], [7.015, 10.011, 17.07], [6.979, 3.216, 14.173], [1.443, 3.329, 12.407], [8.871, 2.026, 13.854]]}, "structure_after_r2SCAN": {"cell_angstrom": [10.5, 10.5, 30.0], "elements": "O O O O Si O O Si Si Si O O Si O O O O Si Si O O O O O Si Si O Si O O O O O Si Si Si O Si Si Si Si O O O O O O Si O O O O O O O O O O Si Si Si O O Si O O Si O O O Si O O O O O Hf O O Hf O O O O Hf O O O O O O O Hf O Hf O Hf O O Hf O O Hf Hf Hf Hf O Hf Hf O O Hf O O Hf O O O O O O Hf Hf O Hf O O O O O Hf Hf Hf O O Hf O Hf O O Hf O O O O C O O C O O C O O Ca O C O O Ca Ca O O Ca", "tags": "10110100000110001001000101100101011111111000110110010101111011101001000121111222212212211111221112221112111221121212212121112112121222221221122211111111111111111111", "positions_angstrom": [[1.9, 6.608, 10.664], [8.428, 9.501, 7.646], [1.254, 2.382, 9.837], [1.796, 6.714, 15.178], [6.46, 1.243, 6.17], [8.414, 7.324, 12.053], [7.334, 5.438, 5.887], [0.918, 10.482, 6.684], [5.293, 10.36, 8.414], [8.407, 6.592, 6.345], [3.147, 2.494, 6.253], [8.585, 4.818, 12.69], [7.068, 8.073, 11.477], [2.041, 4.934, 6.223], [6.105, 4.55, 8.136], [6.341, 0.931, 7.762], [5.323, 0.125, 9.979], [0.314, 2.493, 8.496], [7.405, 8.448, 8.342], [2.016, 9.542, 10.214], [0.814, 1.424, 7.406], [8.409, 8.034, 5.514], [5.873, 8.886, 7.953], [4.584, 5.159, 10.384], [0.693, 5.272, 7.091], [5.352, 10.311, 12.778], [5.584, 1.342, 12.18], [3.574, 0.929, 6.298], [9.287, 2.164, 8.89], [5.367, 2.751, 9.894], [3.861, 0.274, 7.774], [5.275, 0.097, 14.337], [2.281, 0.068, 5.786], [0.586, 9.402, 9.458], [1.895, 6.886, 12.248], [9.444, 6.03, 12.039], [7.267, 5.878, 14.752], [0.564, 6.538, 9.771], [9.142, 1.308, 10.259], [7.164, 4.779, 13.647], [2.406, 9.796, 11.774], [7.872, 6.982, 7.837], [10.147, 10.115, 5.735], [5.003, 0.852, 5.5], [6.646, 9.383, 12.355], [10.381, 7.993, 9.76], [0.218, 3.897, 7.755], [5.986, 1.468, 10.626], [3.971, 9.758, 12.14], [9.927, 5.966, 6.32], [1.153, 6.205, 8.318], [5.711, 7.181, 11.504], [7.592, 0.254, 5.509], [1.849, 8.48, 12.592], [3.555, 4.084, 8.263], [7.587, 1.284, 10.589], [3.37, 6.164, 12.634], [5.773, 4.904, 12.736], [1.097, 2.168, 11.48], [6.264, 4.364, 6.505], [4.841, 5.854, 11.83], [9.964, 10.443, 9.984], [9.922, 5.627, 10.507], [4.898, 4.13, 9.177], [6.913, 8.152, 20.311], [6.743, 2.852, 6.055], [3.355, 4.049, 6.638], [9.915, 1.948, 11.573], [0.94, 9.397, 7.888], [4.732, 4.597, 5.949], [8.635, 9.6, 6.037], [7.446, 8.498, 9.956], [5.44, 9.843, 22.727], [4.233, 8.122, 20.911], [9.324, 8.008, 20.922], [6.795, 10.62, 19.428], [10.378, 4.619, 18.954], [8.209, 1.097, 24.487], [2.911, 9.841, 22.521], [1.669, 2.843, 24.109], [8.208, 8.099, 24.499], [6.533, 6.165, 18.777], [8.208, 4.592, 24.493], [5.765, 4.597, 24.536], [5.174, 1.134, 18.852], [5.765, 8.091, 24.538], [5.444, 2.845, 22.722], [6.297, 2.751, 19.404], [6.771, 4.732, 20.719], [9.33, 4.635, 20.827], [3.897, 4.525, 20.811], [3.846, 2.826, 18.752], [6.914, 2.844, 24.116], [10.687, 9.843, 22.73], [5.275, 4.597, 19.21], [7.98, 0.978, 15.227], [7.941, 3.042, 20.47], [5.767, 1.096, 24.538], [8.16, 6.352, 22.538], [6.912, 9.843, 24.119], [0.418, 6.321, 12.788], [1.74, 8.225, 20.127], [10.429, 1.313, 19.137], [1.663, 6.344, 24.112], [2.765, 2.698, 20.384], [2.924, 9.72, 20.396], [1.721, 0.757, 19.878], [4.326, 8.094, 23.007], [6.908, 6.344, 24.119], [1.509, 5.513, 19.376], [0.891, 3.042, 19.884], [9.573, 8.095, 23.02], [9.012, 8.729, 15.302], [8.158, 9.845, 22.534], [8.015, 6.396, 20.315], [5.443, 6.346, 22.719], [11.021, 4.597, 24.54], [9.06, 2.872, 18.813], [2.962, 8.097, 24.485], [4.124, 1.119, 20.848], [10.689, 6.347, 22.726], [2.768, 6.561, 20.38], [8.308, 9.691, 20.401], [3.388, 7.96, 16.319], [4.329, 4.595, 23.004], [5.482, 4.289, 17.029], [3.509, 4.903, 16.157], [2.915, 2.846, 22.521], [5.84, 1.179, 16.984], [2.962, 4.591, 24.478], [5.455, 8.03, 18.925], [4.33, 1.094, 23.004], [9.576, 4.596, 23.019], [11.022, 1.095, 24.538], [10.691, 2.847, 22.726], [1.667, 9.841, 24.111], [9.413, 10.123, 18.738], [9.579, 1.095, 23.016], [2.962, 1.092, 24.475], [4.585, 3.21, 15.266], [6.16, 1.702, 15.137], [2.912, 6.35, 22.525], [11.02, 8.092, 24.543], [8.164, 2.85, 22.532], [6.537, 8.425, 17.351], [9.345, 9.406, 14.416], [9.197, 1.158, 20.874], [0.594, 2.777, 15.163], [10.966, 2.822, 16.45], [4.108, 6.429, 18.902], [1.743, 0.752, 12.056], [4.519, 4.162, 16.183], [10.933, 1.732, 17.119], [10.89, 3.973, 17.001], [7.551, 6.505, 16.816], [9.738, 10.036, 13.523], [2.61, 7.311, 15.772], [4.19, 9.77, 18.802], [9.095, 6.102, 18.597], [2.39, 4.054, 14.327], [7.721, 10.277, 17.17], [7.21, 3.229, 14.118], [1.553, 3.348, 12.399], [9.236, 2.232, 13.882]]}, "run_times": ["melt and quench of 2 cells with the learned potential PET-MAD, 64 runs (164 atoms): 2,156 to 4,932 s each on 4 vCPUs (AMD EPYC, Intel Xeon).", "r²SCAN relaxation, 125 runs (164 atoms): 141 to 1,114 s each on 16 vCPUs (AMD EPYC, Intel Xeon).", "HSE06 single point, 4 runs (164 atoms): 451 to 696 s each on 16 vCPUs (AMD EPYC)."]}